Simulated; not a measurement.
{"material": "amorphous Al₂Sn₂O₇ on monolayer WSe₂", "family": "amorphous insulators on monolayer channels", "design": {"channel": "WSe2", "host": "Sn", "guest": "Al", "share": 0.5, "nitrogen": 0}, "what": "one cell of amorphous Al₂Sn₂O₇", "formula": "Al22Sn22O77", "method": "Quenched from the melt with the learned potential PET-MAD, which also gave the vibrations, and relaxed with its cell in r²SCAN (our DFT code). The gap with vibrations is from one snapshot, so its difference from the gap at rest is noisy. A gap is at Γ. It passes over one filled level for every 20 anions, and up to as many empty ones that are spread over fewer than ten atoms. The optical permittivity is from r²SCAN in VASP.", "check_against_measurements": {"summary": "This method failed its check, against 20 barriers for holes by photoemission on MoS₂ and WS₂ of one or more layers. A change of insulator was 1.31 eV off (root mean square), where 0.5 was allowed and predicting no change gives 1.28. The values were 1.0 eV off, and the worst, one each of TiO₂ and ZnO, 2.5 eV. Three changes of channel on silica were 0.95 eV off, against 0.57. Six conduction edges by internal photoemission were from 0.4 eV too low to 1.4 eV too high. These figures are from before hydrogen was tethered to the anions in the melt. The channel's gap, which the barrier for electrons subtracts, is unchecked, as are the density, the permittivity and the bonds.", "properties": {}}, "caveats": ["By our own rule, a cell is partly crystallised if its cations' strongest Bragg peak is over half a perfect crystal's. Glassy ones have 0.15 to 0.4 of it, and some lie between.", "The hybrid's gaps of these glasses can miss those of real films by about 2 eV either way. Silica's is 9.9 eV against a measured 8.9 (Afanas'ev and Stesmans, 2000)."], "quench_ps": 14.4, "partly_crystallised": false, "density_g_cm3": 4.901, "optical_permittivity_zz": 3.436, "gap_ev": {"r2scan": 2.445, "hse06": 3.529, "dielectric_dependent_pbe0": 4.676, "dielectric_dependent_pbe0_with_vibrations": 4.549}, "cations": {"Al": {"anions_around": 4.727, "median_bond_angstrom": 1.823}, "Sn": {"anions_around": 5.682, "median_bond_angstrom": 2.058}}, "largest_force_left_ev_angstrom": 0.021, "structure_from_learned_potential": {"lattice_angstrom": [[11.488, 0.0, 0.0], [0.0, 11.488, 0.0], [0.0, 0.0, 11.488]], "sites_fractional": [["O", 0.3776, 0.3135, 0.5376], ["O", 0.6446, 0.0681, 0.087], ["O", 0.1562, 0.8761, 0.5936], ["Sn", 0.1806, 0.4386, 0.0907], ["Sn", 0.0276, 0.9798, 0.522], ["Sn", 0.3542, 0.1468, 0.4719], ["Al", 0.6058, 0.8401, 0.7204], ["O", 0.2046, 0.6694, 0.7476], ["O", 0.4605, 0.2253, 0.1046], ["O", 0.5784, 0.5576, 0.995], ["Sn", 0.8994, 0.2042, 0.6136], ["Al", 0.4042, 0.7804, 0.8778], ["O", 0.8641, 0.0314, 0.8894], ["Sn", 0.3614, 0.5866, 0.3164], ["O", 0.888, 0.6845, 0.1127], ["O", 0.9423, 0.8134, 0.5359], ["Al", 0.0678, 0.2371, 0.3506], ["O", 0.3639, 0.4113, 0.058], ["Al", 0.8962, 0.4741, 0.7244], ["O", 0.6336, 0.9457, 0.8673], ["O", 0.6628, 0.998, 0.3564], ["Al", 0.5777, 0.6216, 0.1342], ["Al", 0.7685, 0.7526, 0.1832], ["O", 0.251, 0.5336, 0.459], ["Al", 0.929, 0.7547, 0.3926], ["O", 0.5443, 0.7342, 0.8134], ["Al", 0.6306, 0.2001, 0.6062], ["O", 0.1752, 0.4483, 0.6621], ["O", 0.5133, 0.5841, 0.4181], ["O", 0.5445, 0.4792, 0.2134], ["O", 0.6509, 0.7604, 0.079], ["O", 0.4069, 0.5283, 0.6429], ["Al", 0.4341, 0.5067, 0.9554], ["O", 0.5956, 0.2511, 0.2786], ["O", 0.022, 0.2376, 0.7662], ["O", 0.9584, 0.0397, 0.6777], ["O", 0.2076, 0.5728, 0.2039], ["Al", 0.208, 0.6487, 0.9065], ["O", 0.1991, 0.4964, 0.9225], ["O", 0.7475, 0.1407, 0.7009], ["O", 0.3215, 0.7614, 0.3252], ["O", 0.1302, 0.0071, 0.8481], ["Al", 0.281, 0.3838, 0.4407], ["Sn", 0.0948, 0.9481, 0.2497], ["Sn", 0.591, 0.9143, 0.0344], ["Sn", 0.0428, 0.6389, 0.1927], ["O", 0.9863, 0.4756, 0.8446], ["Sn", 0.3402, 0.2288, 0.9784], ["O", 0.4357, 0.6732, 0.1723], ["O", 0.9409, 0.3302, 0.3642], ["O", 0.3845, 0.1489, 0.3044], ["O", 0.4029, 0.9587, 0.4504], ["Sn", 0.1712, 0.8467, 0.7597], ["O", 0.2929, 0.0867, 0.6219], ["Sn", 0.2831, 0.8415, 0.4733], ["Al", 0.2598, 0.5762, 0.6224], ["Sn", 0.53, 0.0972, 0.2236], ["O", 0.2438, 0.8909, 0.1578], ["O", 0.3148, 0.302, 0.8128], ["O", 0.7993, 0.8019, 0.3298], ["O", 0.3655, 0.0695, 0.9065], ["O", 0.7497, 0.4533, 0.767], ["O", 0.0554, 0.7789, 0.2951], ["Sn", 0.9387, 0.6023, 0.9625], ["Al", 0.7123, 0.4653, 0.6053], ["O", 0.8923, 0.596, 0.6336], ["O", 0.6875, 0.634, 0.2417], ["O", 0.3453, 0.71, 0.5642], ["O", 0.0379, 0.95, 0.0828], ["O", 0.9459, 0.9587, 0.364], ["O", 0.4302, 0.8535, 0.0109], ["Sn", 0.4468, 0.3628, 0.6919], ["O", 0.7433, 0.5058, 0.4588], ["O", 0.0657, 0.1221, 0.2423], ["O", 0.4955, 0.9264, 0.2026], ["Sn", 0.8861, 0.7515, 0.696], ["Al", 0.8025, 0.9611, 0.3003], ["O", 0.3605, 0.8803, 0.7577], ["O", 0.0078, 0.7995, 0.8014], ["Al", 0.6427, 0.5206, 0.3337], ["O", 0.6075, 0.3535, 0.6025], ["O", 0.0091, 0.1518, 0.4851], ["O", 0.8758, 0.3748, 0.6095], ["O", 0.2368, 0.8116, 0.9199], ["O", 0.8064, 0.9103, 0.1491], ["Al", 0.8707, 0.4691, 0.3726], ["Al", 0.4978, 0.6411, 0.5657], ["O", 0.0051, 0.4914, 0.096], ["Sn", 0.8773, 0.0451, 0.068], ["Al", 0.0023, 0.0977, 0.8377], ["Al", 0.1041, 0.1977, 0.1072], ["Al", 0.7516, 0.0097, 0.7864], ["O", 0.9889, 0.1629, 0.0056], ["O", 0.1284, 0.3174, 0.2033], ["O", 0.3584, 0.4055, 0.3052], ["Sn", 0.6402, 0.5761, 0.8281], ["Al", 0.3825, 0.8217, 0.1802], ["O", 0.0894, 0.6782, 0.0078], ["O", 0.6266, 0.5918, 0.6487], ["Sn", 0.2104, 0.9654, 0.0017], ["O", 0.3634, 0.6383, 0.9252], ["O", 0.5127, 0.1988, 0.7262], ["O", 0.5357, 0.1283, 0.5053], ["O", 0.5066, 0.4458, 0.8343], ["O", 0.7617, 0.4166, 0.2717], ["Al", 0.4692, 0.3459, 0.2084], ["Sn", 0.7678, 0.2511, 0.3248], ["O", 0.7594, 0.1994, 0.4921], ["O", 0.8069, 0.6619, 0.8595], ["O", 0.201, 0.256, 0.4239], ["Sn", 0.5681, 0.952, 0.4924], ["O", 0.5627, 0.9809, 0.6699], ["O", 0.1642, 0.2921, 0.981], ["Sn", 0.1424, 0.3689, 0.8099], ["Sn", 0.4132, 0.0536, 0.74], ["O", 0.2354, 0.1173, 0.0797], ["O", 0.9483, 0.5995, 0.349], ["O", 0.7599, 0.8699, 0.7057], ["O", 0.826, 0.114, 0.2331], ["O", 0.1731, 0.9671, 0.4048], ["O", 0.5722, 0.7904, 0.5676]]}, "structure_after_r2scan": {"lattice_angstrom": [[11.402, 0.158, 0.339], [0.158, 11.572, 0.155], [0.339, 0.155, 11.408]], "sites_fractional": [["O", 0.3775, 0.3243, 0.542], ["O", 0.6644, 0.06, 0.0723], ["O", 0.1604, 0.8953, 0.6011], ["Sn", 0.1782, 0.4368, 0.0928], ["Sn", 0.0199, 0.9709, 0.5202], ["Sn", 0.3584, 0.1629, 0.4749], ["Al", 0.6155, 0.8445, 0.7196], ["O", 0.1963, 0.676, 0.748], ["O", 0.473, 0.2259, 0.0991], ["O", 0.5774, 0.5573, 0.9937], ["Sn", 0.8966, 0.1992, 0.6123], ["Al", 0.4012, 0.7807, 0.8764], ["O", 0.8727, 0.039, 0.8897], ["Sn", 0.3623, 0.588, 0.3169], ["O", 0.8804, 0.6784, 0.1132], ["O", 0.9623, 0.7972, 0.5311], ["Al", 0.0752, 0.2354, 0.3553], ["O", 0.3579, 0.4064, 0.0555], ["Al", 0.899, 0.4642, 0.7226], ["O", 0.6566, 0.9373, 0.8561], ["O", 0.6504, 0.9911, 0.3457], ["Al", 0.5797, 0.6185, 0.1328], ["Al", 0.7628, 0.7522, 0.1893], ["O", 0.2461, 0.5472, 0.4649], ["Al", 0.9275, 0.7426, 0.3938], ["O", 0.5473, 0.7376, 0.8117], ["Al", 0.6296, 0.1952, 0.6087], ["O", 0.1776, 0.4508, 0.6615], ["O", 0.5112, 0.5832, 0.4195], ["O", 0.5426, 0.4717, 0.2179], ["O", 0.6516, 0.7617, 0.0809], ["O", 0.4051, 0.534, 0.6479], ["Al", 0.4342, 0.5066, 0.9592], ["O", 0.6105, 0.2465, 0.2688], ["O", 0.0242, 0.2371, 0.7669], ["O", 0.9326, 0.027, 0.6694], ["O", 0.2041, 0.5741, 0.1969], ["Al", 0.2057, 0.6476, 0.9038], ["O", 0.1947, 0.4968, 0.9202], ["O", 0.7439, 0.1407, 0.7044], ["O", 0.3266, 0.765, 0.3252], ["O", 0.1329, 0.0175, 0.8526], ["Al", 0.2703, 0.3952, 0.4575], ["Sn", 0.0851, 0.9475, 0.2465], ["Sn", 0.5945, 0.9122, 0.0207], ["Sn", 0.0398, 0.642, 0.1833], ["O", 0.9802, 0.4655, 0.8473], ["Sn", 0.3446, 0.2307, 0.9842], ["O", 0.4351, 0.6731, 0.1676], ["O", 0.9416, 0.3245, 0.3654], ["O", 0.4033, 0.1801, 0.3047], ["O", 0.3966, 0.9707, 0.4437], ["Sn", 0.1657, 0.8558, 0.7671], ["O", 0.2918, 0.0985, 0.6257], ["Sn", 0.2828, 0.8474, 0.4718], ["Al", 0.2587, 0.5849, 0.6252], ["Sn", 0.5447, 0.0975, 0.2168], ["O", 0.2432, 0.8919, 0.1563], ["O", 0.316, 0.302, 0.8166], ["O", 0.7944, 0.7935, 0.3397], ["O", 0.3698, 0.0695, 0.912], ["O", 0.7489, 0.451, 0.7656], ["O", 0.0451, 0.7788, 0.2839], ["Sn", 0.9323, 0.5921, 0.9655], ["Al", 0.7142, 0.4588, 0.6047], ["O", 0.9065, 0.588, 0.6325], ["O", 0.6814, 0.6311, 0.2423], ["O", 0.3465, 0.7171, 0.5648], ["O", 0.0378, 0.9596, 0.0807], ["O", 0.9342, 0.9593, 0.3703], ["O", 0.432, 0.8522, 0.0053], ["Sn", 0.4473, 0.3673, 0.6948], ["O", 0.7433, 0.5009, 0.4558], ["O", 0.0651, 0.122, 0.2505], ["O", 0.4906, 0.9384, 0.1853], ["Sn", 0.8972, 0.7405, 0.6955], ["Al", 0.7988, 0.9522, 0.3046], ["O", 0.3564, 0.8859, 0.7597], ["O", 0.9979, 0.8142, 0.7997], ["Al", 0.6404, 0.5143, 0.3342], ["O", 0.61, 0.3501, 0.6031], ["O", 0.0179, 0.1458, 0.4896], ["O", 0.876, 0.3691, 0.6078], ["O", 0.2323, 0.812, 0.9244], ["O", 0.8117, 0.9024, 0.1561], ["Al", 0.8723, 0.4646, 0.3654], ["Al", 0.4994, 0.6451, 0.5655], ["O", 0.0019, 0.4883, 0.1008], ["Sn", 0.8599, 0.0455, 0.0676], ["Al", 0.0082, 0.1169, 0.8654], ["Al", 0.0976, 0.1987, 0.1126], ["Al", 0.7867, 0.0014, 0.7697], ["O", 0.9792, 0.1699, 0.0173], ["O", 0.1307, 0.3134, 0.2081], ["O", 0.3508, 0.4116, 0.314], ["Sn", 0.6392, 0.5767, 0.8234], ["Al", 0.3837, 0.8242, 0.1756], ["O", 0.0775, 0.6773, 0.9979], ["O", 0.6272, 0.5887, 0.6448], ["Sn", 0.2191, 0.9712, 0.0008], ["O", 0.3609, 0.6373, 0.9227], ["O", 0.5081, 0.1989, 0.7278], ["O", 0.5362, 0.1304, 0.506], ["O", 0.5076, 0.446, 0.8354], ["O", 0.7664, 0.4144, 0.2675], ["Al", 0.4684, 0.3328, 0.2271], ["Sn", 0.7764, 0.249, 0.3231], ["O", 0.7614, 0.1927, 0.4907], ["O", 0.8076, 0.6554, 0.858], ["O", 0.2006, 0.2649, 0.4339], ["Sn", 0.5589, 0.9532, 0.4935], ["O", 0.5596, 0.9807, 0.6687], ["O", 0.1583, 0.2925, 0.9837], ["Sn", 0.1427, 0.3687, 0.8132], ["Sn", 0.4083, 0.0573, 0.7396], ["O", 0.2348, 0.1203, 0.0838], ["O", 0.9504, 0.5931, 0.3456], ["O", 0.7699, 0.8618, 0.688], ["O", 0.8223, 0.1077, 0.2336], ["O", 0.163, 0.9544, 0.3975], ["O", 0.573, 0.7924, 0.5663]]}, "run_times": ["r²SCAN and HSE06 on the channel in our DFT code, 2 runs (3 to 12 atoms): 24 to 45 s each on 16 vCPUs (AMD EPYC, Intel Xeon).", "melt, quench and vibrations of the glass with PET-MAD, 6 runs (121 atoms): 2,527 to 3,013 s each on 4 vCPUs (AMD EPYC).", "r²SCAN relaxation of the glass in our DFT code, 6 runs (121 atoms): 102 to 208 s each on 16 vCPUs (AMD EPYC, Intel Xeon).", "levels of the glass in our DFT code, once with HSE06 and twice with dielectric-dependent PBE0, 6 runs (121 atoms): 276 to 430 s each on 16 vCPUs (AMD EPYC, Intel Xeon).", "melt and quench of the film with PET-MAD, 16 runs (144 atoms): 839 to 2,381 s each on 4 vCPUs (AMD EPYC, Intel Xeon).", "relaxation of the sheet on the film with PET-MAD and D3, 16 runs (180 atoms): 289 to 838 s each on 4 vCPUs (AMD EPYC, Intel Xeon).", "r²SCAN+rVV10 relaxation of the stack in our DFT code, 16 runs (180 atoms): 81 to 252 s each on 16 vCPUs (AMD EPYC, Intel Xeon)."]}